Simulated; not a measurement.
{"formula": "ThNiAs", "space_group": "I4_1md", "property": "electric field gradients and quadrupole couplings", "method": {"name": "r²SCAN", "program": "our DFT code", "known_error": "In our tests on 74 crystals, 83 quadrupole couplings of various elements lay typically 10% from the measured ones, and within 25% four times in five, though small ones can be far off."}, "notes": ["The gradients are for atoms at rest. Vzz is the tensor's principal value of largest size. A coupling is the size of eQVzz/h, for the isotope's tabulated quadrupole moment Q (Stone, IAEA, INDC(NDS)-0833, 2021).", "Spin–orbit coupling is left out, which can move the gradients at and beside Th. In our tests it moved some heavy elements' by next to nothing, and Bi's in Bi₂Se₃ by over half.", "The gradient at Ni is less sure than the known error says. In our repeats of gradients over 0.3 × 10²¹ V/m² that passed our other checks, our DFT code's and VASP's sizes differed by over a quarter at 17 of 48 sites of Ni and 12 of 44 of Ir, against 4% of all others.", "We haven't compared a gradient at Th with measurement, so the known error doesn't cover it."], "caution": "Some of these results are doubtful; see the notes after them.", "structure": {"cell": {"a": 4.083, "c": 14.153}, "sites": [["Th", "4a", 0, 0, 0], ["Ni", "4a", 0, 0, 0.4148], ["As", "4a", 0, 0, 0.5823]], "relaxed_in": "r²SCAN", "starting_structure": "a calculated one from the Open Quantum Materials Database"}, "values": {"sites": {"Th": {"Vzz_1e21_V_per_m2": 2.22, "asymmetry": 0.37, "isotope": "229Th", "quadrupole_coupling_size_MHz": 167, "highest_NQR_line_MHz": 48.7}, "Ni": {"Vzz_1e21_V_per_m2": 3.37, "asymmetry": 0.09, "isotope": "61Ni", "quadrupole_coupling_size_MHz": 13.2, "highest_NQR_line_MHz": 6.61}, "As": {"Vzz_1e21_V_per_m2": -3.67, "asymmetry": 0.33, "Vzz_axis": "at right angles to c", "isotope": "75As", "quadrupole_coupling_size_MHz": 27.6, "highest_NQR_line_MHz": 14.0}}}, "ground_state": {"method": "r²SCAN", "program": "our DFT code", "energy_above_hull_meV_per_atom": 0, "magnetic_order": "none"}, "notes_on_the_results": {"notes": ["By Löwdin's projections, As's p orbital along the axis of Vzz holds 1.30 electrons, and the two across it 1.27 each on average. These counts move charge from anions to cations, so they compare only between sites with like neighbours, and to about 0.03 electron. In our tests an imbalance of under 0.2 electron followed the gradient poorly.", "At Th and Ni, a coarser mesh of k-points may change the gradient by up to a quarter, or by 0.04 × 10²¹ V/m² where it is small."]}, "run_times": {"this_property": ["Our DFT code, r²SCAN single point with electric field gradients (6 atoms, 3,200 k-points): 19 s on 16 vCPUs (Intel Xeon).", "Our DFT code, r²SCAN single point with electric field gradients (6 atoms, 1,728 k-points): 55 s on 4 vCPUs (Intel Xeon).", "Our DFT code, r²SCAN single point (6 atoms, 800 k-points): 33 s on 4 vCPUs (Intel Xeon).", "Together these used 11 vCPU-minutes."]}}